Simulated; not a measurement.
{"formula": "SeF", "space_group": "P1", "property": "Bader charges", "method": {"name": "r²SCAN+rVV10, with Bader's analysis of the density", "program": "our DFT code", "known_error": "In our tests on over 100 crystals, our DFT code's and VASP's mean charges of an element differed by 0.01 e in the median, and by about 0.3 e at most, in perchlorates, where our DFT code's match a calculation with all the electrons."}, "notes": ["Sites are numbered by element in the order of the structure's list, and are given only where an element's atoms differ by 0.05 e or more.", "A Bader charge is not an oxidation state: in a salt it's usually smaller, and in an alloy it also counts how the atoms share the space.", "Our own script averages the atoms' charges, and gives any maximum of the density on a bond between two like atoms of a non-metal or metalloid to those atoms.", "The remaining notes are on the crystal's structure and ground state.", "The gap of a halide in r²SCAN+rVV10 is typically 25 to 35% too narrow, by our tests."], "caution": "The crystal's structure or ground state is in some doubt; see the notes after the results.", "structure": {"cell": {"a": 4.872, "b": 6.812, "c": 6.392, "alpha": 72.24, "beta": 69.68, "gamma": 62.63}, "sites": [["Se", "1a", 0, 0, 0], ["Se", "1a", -0.0669, 0.7393, 0.4885], ["Se", "1a", 0.1145, 0.1877, 0.1968], ["Se", "1a", 0.5137, 0.2812, 0.929], ["F", "1a", -0.136, 0.6499, 0.7812], ["F", "1a", 0.181, 0.4471, 0.464], ["F", "1a", 0.6361, 0.6831, 0.4633], ["F", "1a", 0.6238, 0.0069, 0.5486]], "relaxed_in": "r²SCAN+rVV10", "starting_structure": "a calculated one from the Alexandria database"}, "values": {"mean_charges_e": {"Se": 0.64, "F": -0.64}, "charges_of_unlike_sites_e": {"Se1": 0.0, "Se2": 2.32, "Se3": 0.11, "Se4": 0.11}, "mean_basin_volumes_Å3": {"Se": 26.6, "F": 16.1}}, "ground_state": {"method": "r²SCAN+rVV10", "program": "our DFT code", "energy_above_hull_meV_per_atom": 60, "magnetic_order": "none"}, "notes_on_the_results": {"notes": ["The remaining notes are on the crystal's structure and ground state.", "The crystal's relaxation moved far from the starting structure.", "Another structure of this formula, one from Alexandria in space group P1 too but with its atoms arranged differently, lies 28 meV per atom below the crystal."]}, "run_times": {"this_property": ["Our DFT code, r²SCAN+rVV10 single point with Bader charges (8 atoms, 240 k-points): 14 s on 16 vCPUs (AMD EPYC)."]}}